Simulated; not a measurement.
{"material": "amorphous Sc₀.₇Mg₀.₃O₁.₃₅ on monolayer WS₂", "family": "amorphous insulators on monolayer channels", "design": {"channel": "WS2", "host": "Sc", "guest": "Mg", "share": 0.3, "nitrogen": 0}, "what": "one periodic stack of amorphous Sc₀.₇Mg₀.₃O₁.₃₅ and monolayer WS₂, with two interfaces", "formula": "Mg16Sc38W12H8O77S24", "method": "A stack is periodic, with one perfect trigonal prismatic sheet of 12 formula units between the two faces of a film of the insulator. The film was melted and quenched alone by the learned potential PET-MAD, with every mass set to 25 u, and four hydrogens on each face, which extra anions balance (two H₂O in an oxide). Restraints kept it within 21 Å, the anions apart, and each hydrogen on an anion near its face. That potential, with D3's dispersion, laid the sheet on the film and set the stack's height. Then r²SCAN+rVV10 relaxed its atoms for up to about eight steps at Γ, and r²SCAN at one other k-point lined up the sheet and the film's middle by the potentials at their atoms. The insulator's edges are medians over 6 cells of the glass alone, which PET-MAD quenched and r²SCAN relaxed. They are from PBE0 with 1/ε∞ of exact exchange, in one snapshot of PET-MAD's zero-point and 300 K vibrations. The sheet is cut from the 2H crystal, as r²SCAN+rVV10 relaxes that. Its edges are the free sheet's in HSE06, each moved as spin–orbit coupling moves r²SCAN's. The code is our DFT code, but for the crystal, the spin–orbit shifts and the glass's ε∞, which are VASP's.", "check_against_measurements": {"summary": "This method failed its check, against 20 barriers for holes by photoemission on MoS₂ and WS₂ of one or more layers. A change of insulator was 1.31 eV off (root mean square), where 0.5 was allowed and predicting no change gives 1.28. The values were 1.0 eV off, and the worst, one each of TiO₂ and ZnO, 2.5 eV. Three changes of channel on silica were 0.95 eV off, against 0.57. Six conduction edges by internal photoemission were from 0.4 eV too low to 1.4 eV too high. These figures are from before hydrogen was tethered to the anions in the melt. The channel's gap, which the barrier for electrons subtracts, is unchecked, as are the density, the permittivity and the bonds.", "properties": {}}, "caveats": ["The barriers rest on the dipoles of the film's faces, which the potential and the assumed amount of hydrogen set, and the standard errors leave that out. The potential feels no long-range field, and nothing keeps a film unpolarised. So a stack's barriers are for the film's middle, between faces whose own can differ by 2 eV. An insulator that is grown on a sheet may meet it quite differently, and its screening of the sheet's gap isn't included.", "A stack has a gap if r²SCAN gives it over 0.3 eV at its one k-point. The others are averaged in, and the mean is unsound if they are the majority.", "By our own rule, a cell is partly crystallised if its cations' strongest Bragg peak is over half a perfect crystal's. Glassy ones have 0.15 to 0.4 of it, and some lie between.", "The hybrid's gaps of these glasses can miss those of real films by about 2 eV either way. Silica's is 9.9 eV against a measured 8.9 (Afanas'ev and Stesmans, 2000).", "The quick quench leaves defects in some films, such as molecules of water, or silicon with under four anions."], "this_stack": {"electron_barrier_ev": 2.728, "hole_barrier_ev": 1.027, "r2scan_gap_at_one_k_point_ev": 2.061}, "mean_of_all_stacks": {"electron_barrier_ev": 2.591, "hole_barrier_ev": 1.164, "percent_with_a_gap": 100.0}, "partly_crystallised": false, "strongest_bragg_peak_of_the_cations": 0.242, "closest_pair_across_without_hydrogen": {"atoms": "S–O", "angstrom": 2.79}, "hydrogens_on_no_anion": 0, "oxygens_with_two_or_more_hydrogens": 0, "quench_ps": 14.7, "structure_from_learned_potential": {"lattice_angstrom": [[10.97, 0.0, 0.0], [-5.485, 9.5, 0.0], [0.0, 0.0, 24.653]], "sites_fractional": [["W", 0.1772, 0.6689, 0.0715], ["S", 0.8429, 0.3326, 0.0076], ["S", 0.8448, 0.3364, 0.1349], ["W", 0.3445, 0.0017, 0.0723], ["S", 0.0121, 0.6702, 0.0078], ["S", 0.0102, 0.6674, 0.1349], ["W", 0.1777, 0.1687, 0.0722], ["S", 0.8448, 0.8365, 0.0093], ["S", 0.8441, 0.8336, 0.1362], ["W", 0.3443, 0.5017, 0.0717], ["S", 0.01, 0.1668, 0.009], ["S", 0.0128, 0.1728, 0.1351], ["W", 0.5103, 0.834, 0.0732], ["S", 0.1782, 0.5021, 0.0082], ["S", 0.1767, 0.5025, 0.1343], ["W", 0.5099, 0.3332, 0.0709], ["S", 0.1777, 0.0017, 0.0092], ["S", 0.1775, 0.0019, 0.1356], ["W", 0.6776, 0.6691, 0.0717], ["S", 0.3431, 0.3343, 0.0083], ["S", 0.3457, 0.3357, 0.135], ["W", 0.8451, 0.0018, 0.0735], ["S", 0.511, 0.6694, 0.0089], ["S", 0.511, 0.667, 0.1357], ["W", 0.6778, 0.169, 0.0724], ["S", 0.3459, 0.836, 0.009], ["S", 0.3429, 0.8346, 0.1356], ["W", 0.8462, 0.5014, 0.0704], ["S", 0.5108, 0.1665, 0.0084], ["S", 0.5108, 0.1693, 0.1353], ["W", 0.0108, 0.8345, 0.0724], ["S", 0.677, 0.5019, 0.0077], ["S", 0.6791, 0.5002, 0.1319], ["W", 0.0104, 0.3358, 0.0712], ["S", 0.6783, 0.0006, 0.0114], ["S", 0.6775, 0.0026, 0.1364], ["O", 0.4794, 0.4138, 0.4855], ["O", 0.6317, 0.7932, 0.4133], ["O", 0.7335, 0.8834, 0.556], ["Sc", 0.3773, 0.5338, 0.6948], ["O", 0.5211, 0.4886, 0.8433], ["Mg", 0.8547, 0.7544, 0.4133], ["Sc", 0.1519, 0.9906, 0.2864], ["O", 0.1384, 0.8696, 0.7725], ["Sc", 0.8648, 0.3336, 0.5049], ["Sc", 0.8187, 0.3574, 0.754], ["Mg", 0.0572, 0.6637, 0.4693], ["O", 0.5796, 0.1264, 0.358], ["O", 0.7233, 0.4773, 0.7485], ["O", 0.2826, 0.6554, 0.8216], ["O", 0.6829, 0.2919, 0.5441], ["O", 0.2702, 0.6569, 0.7076], ["Sc", 0.2923, 0.2433, 0.5017], ["O", 0.0142, 0.0893, 0.7633], ["Mg", 0.2143, 0.235, 0.749], ["Sc", 0.6629, 0.1038, 0.4281], ["O", 0.3726, 0.8506, 0.5793], ["Sc", 0.4631, 0.5349, 0.5561], ["O", 0.102, 0.796, 0.5282], ["O", 0.9404, 0.304, 0.5842], ["Sc", 0.4225, 0.7586, 0.4378], ["O", 0.4133, 0.804, 0.3538], ["Sc", 0.4182, 0.7979, 0.7633], ["Sc", 0.0488, 0.9456, 0.5299], ["O", 0.296, 0.4823, 0.2468], ["O", 0.9336, 0.9234, 0.4597], ["O", 0.5707, 0.2716, 0.6477], ["O", 0.9729, 0.7783, 0.2833], ["O", 0.95, 0.2436, 0.2836], ["O", 0.7564, 0.9282, 0.6767], ["Sc", 0.6816, 0.4603, 0.512], ["O", 0.5142, 0.6741, 0.7568], ["O", 0.1084, 0.869, 0.8777], ["O", 0.3193, 0.1864, 0.7995], ["O", 0.0701, 0.7792, 0.6688], ["O", 0.711, 0.3066, 0.4396], ["Sc", 0.8612, 0.0828, 0.5786], ["Sc", 0.6671, 0.4814, 0.6695], ["Mg", 0.0437, 0.4612, 0.654], ["Sc", 0.0788, 0.9671, 0.6525], ["O", 0.2662, 0.4247, 0.7669], ["Sc", 0.4461, 0.4253, 0.2813], ["Sc", 0.7194, 0.8136, 0.7469], ["Sc", 0.3761, 0.2131, 0.6391], ["Sc", 0.3004, 0.5782, 0.3311], ["O", 0.3954, 0.9344, 0.8143], ["O", 0.2519, 0.4624, 0.5325], ["O", 0.8571, 0.4818, 0.6476], ["Sc", 0.9744, 0.6347, 0.3357], ["O", 0.6395, 0.5007, 0.2491], ["O", 0.6677, 0.5586, 0.582], ["Sc", 0.9355, 0.6876, 0.7419], ["Mg", 0.6174, 0.0027, 0.6835], ["O", 0.7573, 0.6218, 0.3554], ["Sc", 0.1459, 0.3107, 0.5892], ["Sc", 0.9188, 0.1508, 0.709], ["O", 0.2041, 0.4202, 0.6527], ["O", 0.758, 0.1952, 0.697], ["O", 0.4915, 0.715, 0.5128], ["Sc", 0.3535, 0.0455, 0.7596], ["Sc", 0.2557, 0.229, 0.3638], ["O", 0.4176, 0.9385, 0.7011], ["O", 0.0267, 0.059, 0.2456], ["Mg", 0.2038, 0.4565, 0.4546], ["Mg", 0.3041, 0.9452, 0.5292], ["O", 0.2984, 0.9356, 0.2635], ["Sc", 0.6145, 0.0685, 0.8234], ["Sc", 0.5614, 0.9183, 0.5458], ["Sc", 0.76, 0.7032, 0.2845], ["O", 0.7442, 0.8754, 0.2894], ["O", 0.637, 0.948, 0.7667], ["O", 0.2278, 0.6575, 0.4693], ["Sc", 0.5527, 0.5605, 0.4051], ["O", 0.2269, 0.0321, 0.5932], ["O", 0.0123, 0.1242, 0.6403], ["O", 0.2825, 0.2251, 0.2782], ["O", 0.836, 0.1184, 0.3839], ["Sc", 0.8972, 0.0591, 0.3148], ["O", 0.9926, 0.5657, 0.7777], ["Sc", 0.7205, 0.7632, 0.6219], ["Mg", 0.1316, 0.9573, 0.4134], ["O", 0.517, 0.6149, 0.3167], ["Mg", 0.3995, 0.972, 0.3339], ["Mg", 0.1437, 0.5149, 0.7674], ["O", 0.1289, 0.6189, 0.6034], ["O", 0.3676, 0.5612, 0.408], ["O", 0.0015, 0.3525, 0.4414], ["O", 0.7153, 0.6304, 0.4638], ["O", 0.1157, 0.5694, 0.3364], ["O", 0.8657, 0.7968, 0.7918], ["O", 0.2429, 0.049, 0.4804], ["O", 0.7958, 0.1122, 0.4949], ["Sc", 0.9794, 0.3549, 0.3509], ["O", 0.2456, 0.1039, 0.6983], ["Mg", 0.2676, 0.6504, 0.547], ["O", 0.8418, 0.4244, 0.3355], ["Sc", 0.0505, 0.9568, 0.8126], ["O", 0.1912, 0.259, 0.4381], ["O", 0.4903, 0.9591, 0.4743], ["Sc", 0.2595, 0.7889, 0.6538], ["Mg", 0.7101, 0.8002, 0.4855], ["Mg", 0.1352, 0.281, 0.2575], ["O", 0.9005, 0.5344, 0.516], ["O", 0.7705, 0.6948, 0.6901], ["O", 0.2708, 0.0366, 0.3564], ["O", 0.9988, 0.3585, 0.7244], ["Mg", 0.3927, 0.5552, 0.8193], ["O", 0.6423, 0.0035, 0.8904], ["O", 0.6687, 0.059, 0.6039], ["Sc", 0.5177, 0.3572, 0.781], ["O", 0.0564, 0.1421, 0.5311], ["O", 0.9306, 0.8357, 0.5942], ["O", 0.189, 0.3645, 0.3379], ["O", 0.5695, 0.2059, 0.7788], ["O", 0.0286, 0.7492, 0.405], ["Mg", 0.1963, 0.7788, 0.8338], ["Sc", 0.6514, 0.3299, 0.366], ["O", 0.4798, 0.3688, 0.3601], ["O", 0.816, 0.2511, 0.8223], ["O", 0.5019, 0.6447, 0.6273], ["Sc", 0.9687, 0.6568, 0.5906], ["Sc", 0.7358, 0.2683, 0.6192], ["O", 0.4578, 0.3938, 0.7021], ["Mg", 0.5915, 0.8146, 0.3385], ["Sc", 0.9698, 0.1369, 0.4476], ["O", 0.0491, 0.0468, 0.3575], ["O", 0.3434, 0.3207, 0.5817], ["H", 0.6653, 0.4727, 0.2157], ["H", 0.3197, 0.5351, 0.2134], ["H", 0.9629, 0.0059, 0.2168], ["H", 0.3048, 0.8946, 0.23], ["H", 0.8855, 0.2566, 0.8471], ["H", 0.1163, 0.8864, 0.916], ["H", 0.6123, 0.554, 0.8577], ["H", 0.6474, 0.9678, 0.9249]]}, "structure_after_r2scan": {"lattice_angstrom": [[10.97, 0.0, 0.0], [-5.485, 9.5, 0.0], [0.0, 0.0, 24.653]], "sites_fractional": [["W", 0.239, 0.7114, 0.0643], ["S", 0.9048, 0.3756, 0.0006], ["S", 0.9058, 0.3777, 0.1283], ["W", 0.406, 0.0438, 0.0649], ["S", 0.0725, 0.7108, 0.0004], ["S", 0.0721, 0.7096, 0.1283], ["W", 0.2395, 0.2107, 0.065], ["S", 0.9058, 0.8783, 0.0015], ["S", 0.9047, 0.8745, 0.1285], ["W", 0.4059, 0.5436, 0.0642], ["S", 0.0715, 0.2091, 0.0016], ["S", 0.0741, 0.2131, 0.1289], ["W", 0.5732, 0.8779, 0.065], ["S", 0.2388, 0.5438, 0.0006], ["S", 0.2389, 0.5451, 0.127], ["W", 0.5723, 0.3766, 0.0643], ["S", 0.2391, 0.0439, 0.0014], ["S", 0.2388, 0.0433, 0.1286], ["W", 0.7386, 0.7101, 0.0644], ["S", 0.4053, 0.3763, 0.0007], ["S", 0.4067, 0.3776, 0.1283], ["W", 0.9059, 0.044, 0.0663], ["S", 0.5725, 0.7114, 0.0008], ["S", 0.5719, 0.7097, 0.1283], ["W", 0.7391, 0.2097, 0.065], ["S", 0.4062, 0.8778, 0.0012], ["S", 0.4054, 0.877, 0.1285], ["W", 0.9063, 0.5436, 0.0639], ["S", 0.5727, 0.2094, 0.0009], ["S", 0.5724, 0.2107, 0.1286], ["W", 0.0723, 0.8765, 0.0648], ["S", 0.7387, 0.5436, 0.0004], ["S", 0.7404, 0.5437, 0.1272], ["W", 0.0719, 0.377, 0.0644], ["S", 0.7417, 0.0442, 0.0021], ["S", 0.7385, 0.0438, 0.1297], ["O", 0.4635, 0.4046, 0.4866], ["O", 0.6194, 0.7749, 0.4134], ["O", 0.7182, 0.873, 0.5583], ["Sc", 0.3599, 0.5216, 0.6974], ["O", 0.51, 0.4795, 0.8459], ["Mg", 0.8331, 0.7421, 0.414], ["Sc", 0.1327, 0.9778, 0.2891], ["O", 0.1195, 0.8639, 0.7704], ["Sc", 0.851, 0.3259, 0.5068], ["Sc", 0.797, 0.3405, 0.758], ["Mg", 0.041, 0.6557, 0.4717], ["O", 0.5651, 0.1252, 0.3597], ["O", 0.7087, 0.4655, 0.7514], ["O", 0.2705, 0.6439, 0.8253], ["O", 0.6686, 0.2808, 0.5462], ["O", 0.2495, 0.6411, 0.7101], ["Sc", 0.2741, 0.2327, 0.5039], ["O", 0.9987, 0.0817, 0.7638], ["Mg", 0.1996, 0.2257, 0.7495], ["Sc", 0.6493, 0.1001, 0.4285], ["O", 0.3589, 0.8432, 0.5805], ["Sc", 0.4479, 0.5265, 0.5582], ["O", 0.0877, 0.7871, 0.5312], ["O", 0.925, 0.2942, 0.5856], ["Sc", 0.4071, 0.7496, 0.4387], ["O", 0.4012, 0.7956, 0.3547], ["Sc", 0.401, 0.7851, 0.7664], ["Sc", 0.0303, 0.9344, 0.5319], ["O", 0.2792, 0.4636, 0.2452], ["O", 0.9176, 0.9136, 0.461], ["O", 0.5568, 0.2623, 0.6495], ["O", 0.9524, 0.7633, 0.286], ["O", 0.935, 0.2312, 0.2845], ["O", 0.7369, 0.9175, 0.6815], ["Sc", 0.667, 0.4502, 0.5152], ["O", 0.4976, 0.662, 0.758], ["O", 0.0946, 0.8627, 0.8777], ["O", 0.299, 0.1724, 0.8012], ["O", 0.058, 0.7691, 0.6694], ["O", 0.6994, 0.3038, 0.4418], ["Sc", 0.8464, 0.0746, 0.578], ["Sc", 0.6532, 0.4717, 0.6719], ["Mg", 0.0348, 0.458, 0.6605], ["Sc", 0.0653, 0.9579, 0.6541], ["O", 0.2515, 0.4129, 0.7705], ["Sc", 0.4278, 0.4092, 0.2824], ["Sc", 0.7035, 0.804, 0.7508], ["Sc", 0.3626, 0.2081, 0.6407], ["Sc", 0.2865, 0.5665, 0.3321], ["O", 0.3718, 0.9197, 0.8158], ["O", 0.2362, 0.455, 0.5347], ["O", 0.8441, 0.4728, 0.6511], ["Sc", 0.9604, 0.6225, 0.3381], ["O", 0.62, 0.4857, 0.2465], ["O", 0.6502, 0.548, 0.5855], ["Sc", 0.9209, 0.6802, 0.7443], ["Mg", 0.6013, 0.9919, 0.6849], ["O", 0.7361, 0.5971, 0.3584], ["Sc", 0.1284, 0.3029, 0.5911], ["Sc", 0.9063, 0.1433, 0.7092], ["O", 0.1804, 0.3946, 0.6593], ["O", 0.7407, 0.1829, 0.7004], ["O", 0.4776, 0.7068, 0.5134], ["Sc", 0.3347, 0.0325, 0.7604], ["Sc", 0.2411, 0.2172, 0.3661], ["O", 0.4028, 0.9253, 0.7039], ["O", 0.0126, 0.0478, 0.2444], ["Mg", 0.1878, 0.4479, 0.4565], ["Mg", 0.2873, 0.9394, 0.5329], ["O", 0.2829, 0.9266, 0.2651], ["Sc", 0.5886, 0.0561, 0.8276], ["Sc", 0.5477, 0.9115, 0.5466], ["Sc", 0.7381, 0.6821, 0.2878], ["O", 0.7311, 0.8591, 0.2912], ["O", 0.6186, 0.9334, 0.776], ["O", 0.2124, 0.6494, 0.4703], ["Sc", 0.5334, 0.5442, 0.4107], ["O", 0.2117, 0.0263, 0.5942], ["O", 0.9929, 0.1092, 0.6404], ["O", 0.2653, 0.2098, 0.2798], ["O", 0.8207, 0.1076, 0.3848], ["Sc", 0.8796, 0.0461, 0.3161], ["O", 0.9901, 0.5724, 0.786], ["Sc", 0.7048, 0.7546, 0.6254], ["Mg", 0.1124, 0.9449, 0.4157], ["O", 0.5008, 0.6021, 0.3148], ["Mg", 0.3867, 0.9655, 0.3357], ["Mg", 0.1283, 0.5022, 0.7728], ["O", 0.1175, 0.6069, 0.6059], ["O", 0.3516, 0.5508, 0.4092], ["O", 0.9858, 0.3423, 0.4423], ["O", 0.7011, 0.6195, 0.4675], ["O", 0.1024, 0.5582, 0.3382], ["O", 0.852, 0.7891, 0.7948], ["O", 0.2254, 0.0388, 0.4821], ["O", 0.781, 0.1034, 0.4962], ["Sc", 0.9644, 0.3431, 0.3522], ["O", 0.232, 0.0953, 0.6992], ["Mg", 0.2537, 0.6439, 0.5478], ["O", 0.8287, 0.4125, 0.3354], ["Sc", 0.0382, 0.9528, 0.8134], ["O", 0.1753, 0.2497, 0.4393], ["O", 0.4811, 0.9505, 0.4737], ["Sc", 0.2463, 0.7775, 0.6553], ["Mg", 0.6941, 0.7898, 0.4875], ["Mg", 0.1193, 0.2666, 0.2596], ["O", 0.8864, 0.5249, 0.5192], ["O", 0.7567, 0.6859, 0.6932], ["O", 0.252, 0.0228, 0.3585], ["O", 0.9791, 0.351, 0.7302], ["Mg", 0.38, 0.5439, 0.8218], ["O", 0.6025, 0.004, 0.9033], ["O", 0.6557, 0.0501, 0.6059], ["Sc", 0.5005, 0.3454, 0.7831], ["O", 0.0423, 0.1344, 0.532], ["O", 0.9146, 0.824, 0.5968], ["O", 0.1774, 0.3538, 0.3382], ["O", 0.5516, 0.1939, 0.7818], ["O", 0.009, 0.7376, 0.4069], ["Mg", 0.1605, 0.7525, 0.83], ["Sc", 0.6409, 0.3306, 0.3685], ["O", 0.4617, 0.3576, 0.3616], ["O", 0.7922, 0.2372, 0.8278], ["O", 0.4829, 0.6349, 0.6293], ["Sc", 0.9569, 0.6482, 0.594], ["Sc", 0.7235, 0.2596, 0.6216], ["O", 0.4432, 0.3832, 0.7042], ["Mg", 0.576, 0.7991, 0.3395], ["Sc", 0.9543, 0.1269, 0.4492], ["O", 0.0328, 0.0362, 0.3577], ["O", 0.3278, 0.3143, 0.5834], ["H", 0.662, 0.4429, 0.2254], ["H", 0.3031, 0.5198, 0.2128], ["H", 0.9395, 0.989, 0.2192], ["H", 0.2865, 0.8789, 0.2331], ["H", 0.8688, 0.2378, 0.8468], ["H", 0.1507, 0.9133, 0.9085], ["H", 0.6047, 0.548, 0.8562], ["H", 0.5838, 0.9098, 0.9099]]}, "definitions": "The barrier for holes is the channel's valence edge less the insulator's, and that for electrons is the insulator's conduction edge less the channel's. By our own rule, the glass's valence edge passes over one filled level for every 20 anions, which in oxides usually puts it 0.2 to 0.7 eV under the highest, and with nitrogen can put it further. Its conduction edge passes over up to as many empty levels that are spread over fewer than ten atoms.", "run_times": ["r²SCAN and HSE06 on the channel in our DFT code, 2 runs (3 to 12 atoms): 22 to 28 s each on 16 vCPUs (AMD EPYC, Intel Xeon).", "melt, quench and vibrations of the glass with PET-MAD, 6 runs (113 atoms): 2,331 to 2,720 s each on 4 vCPUs (AMD EPYC).", "r²SCAN relaxation of the glass in our DFT code, 6 runs (113 atoms): 90 to 636 s each on 16 vCPUs (AMD EPYC).", "levels of the glass in our DFT code, once with HSE06 and twice with dielectric-dependent PBE0, 6 runs (113 atoms): 336 to 521 s each on 16 vCPUs (AMD EPYC).", "melt and quench of the film with PET-MAD, 16 runs (139 atoms): 885 to 2,662 s each on 4 vCPUs (AMD EPYC, Intel Xeon).", "relaxation of the sheet on the film with PET-MAD and D3, 16 runs (175 atoms): 467 to 805 s each on 4 vCPUs (AMD EPYC).", "r²SCAN+rVV10 relaxation of the stack in our DFT code, 16 runs (175 atoms): 71 to 154 s each on 16 vCPUs (AMD EPYC, Intel Xeon)."]}